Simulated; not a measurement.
{"formula": "AgCrHfS4", "space_group": "Imma", "property": "band gap", "method": {"name": "HSE06, without phonons or spin–orbit coupling, but for the values that name the coupling", "program": "dft", "known_error": "In our tests on 44 magnetic insulators of 3d metals, HSE06 missed the measured gap, mostly an edge of absorption, by 0.7 eV on average, and was usually too wide."}, "notes": ["Whether the gap is direct is judged in the zone of the magnetic cell, which is twice as large as the crystal's primitive cell and folds its bands.", "HSE06 can open a false gap in a magnetic chalcogenide, pnictide or intermetallic compound of V, Cr, Fe, Co or Ni that is really a metal, or make a real gap far too wide: in one of our tests three times the measured one.", "That is with the moments along c, and is only an estimate, since a magnet's band edges may be other states in the two methods.", "The remaining notes are on the crystal's structure and ground state.", "r²SCAN can choose the wrong magnetic order, or give one to a crystal that really has none."], "caution": "The crystal's structure or ground state is in some doubt; see the notes after the results.", "structure": {"cell": {"a": 7.363, "b": 7.47, "c": 10.381}, "sites": [["Ag", "4e", 0, 0.25, 0.6371], ["Cr", "4c", 0.25, 0.25, 0.25], ["Hf", "4a", 0, 0, 0], ["S", "8h", 0, 0.0348, 0.2436], ["S", "8i", 0.2352, 0.25, 0.0132]], "relaxed_in": "r²SCAN", "starting_structure": "a calculated one from the Materials Project"}, "values": {"band_gap_eV": 1.63, "gap_type": "direct", "least_direct_gap_eV": 1.63, "band_gap_with_spin_orbit_eV": 1.62}, "ground_state": {"method": "r²SCAN", "program": "dft", "energy_above_hull_meV_per_atom": 3, "band_gap_eV": 1.05, "band_gap_with_spin_orbit_eV": 1.04, "magnetic_order": "antiferromagnetic"}, "notes_on_the_results": {"notes": ["The gap with spin–orbit coupling is HSE06's, less the 0.01 eV that the coupling takes from the gap in r²SCAN on this structure.", "The remaining notes are on the crystal's structure and ground state.", "Learned potentials relaxed some other structures of this formula and put them higher, and DFT didn't calculate them, so one may still be lower."]}, "run_times": {"this_property": ["HSE06 single point with band energies (28 atoms, 18 k-points, bands at 6 k-points, spin-polarised): 78 s on 32 vCPUs (AMD EPYC)."]}}